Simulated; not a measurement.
{"formula": "MoNi14Rh", "space_group": "Amm2", "property": "orbital make-up of the electronic states", "method": {"name": "r²SCAN, with Löwdin's projections of the states", "program": "our DFT code", "known_error": "In our tests on 61 crystals, our DFT code and VASP agreed within 0.05 eV on a centre and 1 point on a share nine times in ten, but another choice of orbitals often changes a share by 10 to 60% of itself, and typically moves a centre by 0.1 eV, or by 0.3 for an early metal's d and 0.7 for a metal's p."}, "notes": ["Our DFT code projects the states on free atoms' orbitals, made orthogonal by Löwdin's method, and our own script averages over energy, so counts and shares are approximate.", "A shell's centre is the mean energy of the middle 80% of its filled states, over all its element's atoms, and its marks are the means around their 10% and 90% points. Its count includes its share of the bonds, so a formally empty shell has one too.", "Energies are from the Fermi level, and states are counted down to −12 eV, or −17 for Mo 4d. A shell may have gaps between its marks, so its centre is a mean and needn't be a level. Weight in a distant band can pull a mark far out, and the centre too.", "Densities of states are of both spins, and are converged to about 5%, except beside narrow peaks and in dips. Those at the Fermi level are averaged over about 0.1 eV, so beside a steep edge they take in its tail.", "The rest of the states lies in shells that aren't named, such as most elements' outer s, or in no orbital, as between the atoms. Most metals' empty p shells aren't projected on, so their neighbours' counts and shares take in part of that weight.", "The remaining notes are on the crystal's structure and ground state.", "r²SCAN can give a metal moments that are too large, or that the real one lacks, and can choose the wrong order."], "values": {"filled_shells": {"Mo 4d": {"electrons_per_atom": 5.4, "centre_eV": -3.58, "lower_mark_eV": -5.7, "upper_mark_eV": -0.6}, "Ni 3d": {"electrons_per_atom": 8.8, "centre_eV": -2.24, "lower_mark_eV": -4.2, "upper_mark_eV": -0.7}, "Rh 4d": {"electrons_per_atom": 8.3, "centre_eV": -3.58, "lower_mark_eV": -5.6, "upper_mark_eV": -0.8}}, "states_at_the_fermi_level_per_eV_per_atom": 1.15, "mean_states_per_eV_per_atom_in_ranges_from_the_fermi_level": {"−1.5 to 0 eV": 1.81, "−0.3 to 0 eV": 1.21, "0 to 0.3 eV": 1.01, "0 to 1.5 eV": 0.75}, "shares_at_the_fermi_level_percent": {"Ni 3d": 84, "Mo 4d": 6, "Rh 4d": 3, "the rest": 7}, "states_at_the_fermi_level_per_eV_per_atom_of_its_element": {"Mo 4d": 1.08, "Ni 3d": 1.1, "Rh 4d": 0.59}}, "structure": {"cell": {"a": 8.188, "b": 5.005, "c": 8.68}, "sites": [["Mo", "2a", 0, 0, 0], ["Ni", "2b", 0.5, 0, 0.1657], ["Ni", "2b", 0.5, 0, 0.6659], ["Ni", "4c", 0.2528, 0, 0.8319], ["Ni", "4c", 0.2541, 0, 0.331], ["Ni", "4d", 0, 0.2485, 0.7487], ["Ni", "4e", 0.5, 0.2492, 0.9157], ["Ni", "8f", 0.2563, 0.2482, 0.0835], ["Rh", "2a", 0, 0, 0.5]], "relaxed_in": "r²SCAN", "starting_structure": "a calculated one from the Alexandria database"}, "ground_state": {"method": "r²SCAN", "program": "our DFT code", "energy_above_hull_meV_per_atom": 78, "magnetic_order": "ferromagnetic"}, "notes_on_the_results": {"notes": ["Within 1.5 eV of the Fermi level the density of states, per eV and atom and averaged over about 0.1 eV, is highest (2.90) at the lower end of that range. Within 1.5 eV of the Fermi level it is lowest (0.43) at +1.35 eV."]}, "run_times": {"this_property": ["Our DFT code, r²SCAN single point with density of states (16 atoms, 320 k-points, 1,800-point k-mesh for the density of states, spin-polarised): 7.1 min on 16 vCPUs (Intel Xeon)."]}}